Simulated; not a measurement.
{"formula": "CaHf2N3", "space_group": "P6_3/mmc", "property": "Bader charges", "method": {"name": "r²SCAN, with Bader's analysis of the density", "program": "our DFT code", "known_error": "In our tests on over 100 crystals, our DFT code's and VASP's mean charges of an element differed by 0.01 e in the median, and by about 0.3 e at most, in perchlorates, where our DFT code's match a calculation with all the electrons."}, "notes": ["Sites are numbered by element in the order of the structure's list, and are given only where an element's atoms differ by 0.05 e or more.", "A Bader charge is not an oxidation state: in a salt it's usually smaller, and in an alloy it also counts how the atoms share the space.", "Our own script averages the atoms' charges, and gives any maximum of the density on a bond between two like atoms of a non-metal or metalloid to those atoms.", "Electrons between the atoms, as in an electride, count as an atom's unless the density has a maximum there.", "The values leave out spin–orbit coupling."], "values": {"mean_charges_e": {"Ca": 1.39, "Hf": 2.21, "N": -1.94}, "charges_of_unlike_sites_e": {"N1": -1.98, "N2": -1.91}, "mean_basin_volumes_Å3": {"Ca": 11.8, "Hf": 10.9, "N": 13.7}}, "structure": {"cell": {"a": 3.238, "c": 16.481}, "sites": [["Ca", "2b", 0, 0, 0.25], ["Hf", "4f", "1/3", "2/3", 0.0812], ["N", "2a", 0, 0, 0], ["N", "4f", "1/3", "2/3", 0.6513]], "relaxed_in": "r²SCAN", "starting_structure": "a calculated one from the Alexandria database"}, "ground_state": {"method": "r²SCAN", "program": "our DFT code", "energy_above_hull_meV_per_atom": 18, "magnetic_order": "none"}, "notes_on_the_results": {"notes": ["The remaining notes are on the crystal's structure and ground state.", "The crystal lies 18 meV per atom above another structure of this formula, one from our own calculations in space group P-3m1."]}, "run_times": {"this_property": ["Our DFT code, r²SCAN single point with Bader charges (12 atoms, 675 k-points): 22 s on 4 vCPUs (AMD EPYC)."]}}